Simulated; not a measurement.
{"formula": "LaSi3N5", "space_group": "P2_12_12_1", "property": "Bader charges", "method": {"name": "r²SCAN, with Bader's analysis of the density", "program": "our DFT code", "known_error": "In our tests on over 100 crystals, our DFT code's and VASP's mean charges of an element differed by 0.01 e in the median, and by about 0.3 e at most, in perchlorates, where our DFT code's match a calculation with all the electrons."}, "notes": ["Sites are numbered by element in the order of the structure's list, and are given only where an element's atoms differ by 0.05 e or more.", "A Bader charge is not an oxidation state: in a salt it's usually smaller, and in an alloy it also counts how the atoms share the space.", "Our own script averages the atoms' charges, and gives any maximum of the density on a bond between two like atoms of a non-metal or metalloid to those atoms.", "The remaining notes are on the crystal's structure and ground state.", "The gap in r²SCAN is typically 20 to 30% too narrow, by our tests."], "structure": {"cell": {"a": 4.813, "b": 7.849, "c": 11.308}, "sites": [["La", "4a", 0.0033, 0.0592, 0.1686], ["Si", "4a", 0.0092, 0.1624, 0.8404], ["Si", "4a", 0.0194, 0.2935, 0.5834], ["Si", "4a", 0.0184, 0.4676, 0.0414], ["N", "4a", 0.0387, 0.3421, 0.9218], ["N", "4a", 0.158, 0.2071, 0.7068], ["N", "4a", 0.1673, 0.3896, 0.1667], ["N", "4a", 0.1793, 0.9826, 0.9081], ["N", "4a", 0.1963, 0.6517, 0.9924]], "relaxed_in": "r²SCAN", "starting_structure": "a calculated one from the Materials Project"}, "values": {"mean_charges_e": {"La": 2.07, "Si": 3.19, "N": -2.33}, "charges_of_unlike_sites_e": {"N1": -2.28, "N2": -2.28, "N3": -2.27, "N4": -2.4, "N5": -2.4}, "mean_basin_volumes_Å3": {"La": 19.3, "Si": 3.2, "N": 15.6}}, "ground_state": {"method": "r²SCAN", "program": "our DFT code", "energy_above_hull_meV_per_atom": 0, "magnetic_order": "none"}, "run_times": {"this_property": ["Our DFT code, r²SCAN single point with Bader charges (36 atoms, 96 k-points): 33 s on 16 vCPUs (AMD EPYC)."]}}